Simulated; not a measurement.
{"formula": "Hf2ON2", "space_group": "P1", "property": "relaxed structure and formation energy", "method": {"name": "r²SCAN", "program": "dft", "known_error": "On compounds other than oxides and halides in our tests, it missed measured formation enthalpies by 0.06 eV per atom and volumes by 1.6% on average. Its competing phases and elements may have used any of our builds. Put on one zero, their energies agreed within 0.13 meV per atom in nine of ten, but about one magnetic run in fifty ended in another state."}, "notes": ["A learned potential took the relaxation's first steps, and DFT finished it. No distortion of lower symmetry was looked for, except any that an order of spins or orbitals brings, so the crystal may be unstable against one.", "The values with spin–orbit coupling rest on a further run, with no atom moved. All the others leave it out.", "The hull is built from a list of measured and predicted phases of these elements, in the same method. Most of those were relaxed by a learned potential and then loosely by DFT, which in a few left the potential's cell as it was.", "In our tests the cohesive energies of 22 transition metals missed by 0.4 eV per atom on average, and a compound carries its elements' errors in proportion.", "A label such as Hf1 counts that element's sites, in the structure's order.", "The formation energy is relative to hcp Hf, O₂ molecules and N₂ molecules.", "The gap in r²SCAN is typically 20 to 30% too narrow, by our tests."], "values": {"formation_energy_eV_per_atom": -2.398, "energy_above_hull_meV_per_atom": 72, "cohesive_energy_eV_per_atom": 7.43, "band_gap_eV": 1.42, "gap_is_direct": false, "least_direct_gap_eV": 1.73, "density_g_per_cm3": 11.29, "volume_Å3_per_atom": 11.79, "magnetic_order": "none", "formation_energy_with_spin_orbit_eV_per_atom": -2.393, "band_gap_with_spin_orbit_eV": 1.41, "least_direct_gap_with_spin_orbit_eV": 1.72, "dimensions_of_bonding": 3, "is_polar": true, "nearest_neighbours_Å": {"Hf–N": 2.08, "Hf–O": 2.12}, "neighbours": {"Hf1 and Hf5": "5 N at 2.12 to 2.35 Å and 2 O (1 at 2.15 and 1 at 2.43 to 2.46 Å)", "Hf2": "1 O at 2.12 Å and 6 N (5 at 2.14 to 2.26 and 1 at 2.76 Å)", "Hf3, Hf4 and Hf7": "4 N at 2.11 to 2.20 Å and 2 O at 2.13 to 2.16 Å [HfN₄O₂ octahedron, angles 80 to 109°]", "Hf6": "5 N at 2.08 to 2.25 Å and 2 O at 2.29 and 2.49 Å", "Hf8": "4 N (2 at 2.11, 1 at 2.22 and 1 at 2.56 Å) and 3 O (1 at 2.17, 1 at 2.24 and 1 at 2.29 Å)", "O1": "4 Hf at 2.14 to 2.29 Å", "O2 and O3": "4 Hf at 2.12 to 2.49 Å", "O4": "4 Hf (3 at 2.13 to 2.15 and 1 at 2.43 Å)", "N1, N2, N4 and N5": "5 Hf at 2.18 to 2.35 Å", "N3": "4 Hf at 2.14 to 2.20 Å", "N6": "5 Hf (3 at 2.08 to 2.16 and 2 at 2.56 to 2.76 Å)", "N7 and N8": "4 Hf at 2.11 to 2.14 Å"}, "shortest_distances_of_other_pairs_Å": {"Hf–Hf": 2.98}, "lowest_mixture_of_other_formulas": [{"formula": "Hf3O3N2", "space_group": "Cmc2_1", "share_of_atoms": 0.533, "formation_energy_eV_per_atom": -2.988, "structure_is_from": "our own calculations"}, {"formula": "Hf3N4", "space_group": "Pnma", "share_of_atoms": 0.467, "formation_energy_eV_per_atom": -1.873, "structure_is_from": "the Materials Project"}], "energy_above_that_mixture_meV_per_atom": 70}, "structure": {"cell": {"a": 5.388, "b": 6.442, "c": 6.98, "alpha": 76.74, "beta": 89.69, "gamma": 89.96}, "sites": [["Hf", "1a", 0, 0, 0], ["Hf", "1a", 0.0111, 0.4998, -0.0018], ["Hf", "1a", 0.0634, 0.6369, 0.4534], ["Hf", "1a", 0.0675, 0.1341, 0.4571], ["Hf", "1a", 0.4953, 0.9512, 0.1951], ["Hf", "1a", 0.5134, 0.4507, 0.191], ["Hf", "1a", 0.5733, 0.8139, 0.7432], ["Hf", "1a", 0.6089, 0.3218, 0.7158], ["O", "1a", 0.3228, 0.3772, 0.4931], ["O", "1a", 0.3526, 0.0428, 0.8511], ["O", "1a", 0.3565, 0.5305, 0.8466], ["O", "1a", 0.8513, 0.9175, 0.3378], ["N", "1a", 0.2242, 0.7083, 0.1564], ["N", "1a", 0.2257, 0.2119, 0.1605], ["N", "1a", 0.3409, 0.8768, 0.4857], ["N", "1a", 0.7223, 0.7373, 0.0413], ["N", "1a", 0.7289, 0.2456, 0.0271], ["N", "1a", 0.82, 0.4028, 0.3766], ["N", "1a", 0.8445, 0.0607, 0.7147], ["N", "1a", 0.8471, 0.5818, 0.7126]], "relaxed_in": "r²SCAN", "before_relaxation": {"source": "a calculated one from the Materials Project", "space_group": "P1", "cell": {"a": 5.409, "b": 6.459, "c": 6.982, "alpha": 76.72, "beta": 89.69, "gamma": 89.91}, "sites": [["Hf", "1a", 0, 0, 0], ["Hf", "1a", 0.0104, 0.4981, 0.0005], ["Hf", "1a", 0.059, 0.6373, 0.4485], ["Hf", "1a", 0.0758, 0.1317, 0.4626], ["Hf", "1a", 0.4962, 0.9504, 0.1966], ["Hf", "1a", 0.5128, 0.4501, 0.1895], ["Hf", "1a", 0.5739, 0.8124, 0.7441], ["Hf", "1a", 0.6093, 0.3208, 0.7164], ["O", "1a", 0.3268, 0.3801, 0.4894], ["O", "1a", 0.347, 0.0473, 0.8401], ["O", "1a", 0.3603, 0.528, 0.8514], ["O", "1a", 0.8531, 0.9188, 0.3398], ["N", "1a", 0.2238, 0.7111, 0.1522], ["N", "1a", 0.2254, 0.2092, 0.1609], ["N", "1a", 0.3426, 0.8725, 0.4856], ["N", "1a", 0.7214, 0.7382, 0.0429], ["N", "1a", 0.7271, 0.2435, 0.0276], ["N", "1a", 0.8257, 0.4014, 0.372], ["N", "1a", 0.8422, 0.0602, 0.7141], ["N", "1a", 0.8493, 0.5805, 0.7134]]}}, "notes_on_the_results": {"notes": ["Through its 1 to 3 O and 4 to 6 N, each Hf shares faces with 0 to 2 Hf, edges with 6 to 9 Hf, and corners with 5 to 8 Hf.", "The crystal lies 72 meV per atom above another structure of this formula, one from the Materials Project in space group P1 too but with its atoms arranged differently. That structure has a formation energy of −2.470 eV per atom and 12.7 Å³ per atom, and is listed with 40 atoms in its primitive cell. On its own mesh of k-points, that structure's gap is 2.4 eV in r²SCAN.", "No moments survive from a start with parallel spins.", "The band gap is indirect, from Γ to the zone-boundary point k = (0, 0, 0.5). The least direct gap lies at the zone-boundary point k = (0, 0, 0.5). Here k is in the reciprocal axes of the conventional cell."]}, "run_times": {"relaxation_and_ground_state": ["The learned potential PET-MAD, first guess at the structure, which DFT may not use (20 atoms): 12 s on 4 vCPUs (Intel Xeon).", "r²SCAN single point, 2 runs (20 atoms): 17 s (168 k-points) and 26 s (48 k-points, spin-polarised) on 16 vCPUs.", "r²SCAN single point (20 atoms, 24 k-points): 28 s on 4 vCPUs (Intel Xeon).", "r²SCAN relaxation (20 atoms, 48 k-points, 6 steps): 16 s on 16 vCPUs (AMD EPYC).", "r²SCAN single point with band energies, 3 runs (20 atoms, 48 k-points): from 13 s (bands at 15 k-points) to 20 s (bands at 154 k-points) on 16 vCPUs, summing to 50 s.", "r²SCAN+SOC single point with band energies (20 atoms, 24 k-points, bands at 13 k-points): 63 s on 16 vCPUs (Intel Xeon).", "Together these used 49 vCPU-minutes."]}}